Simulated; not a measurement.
{"material": "amorphous Ge₃₈S₆₂", "nominal_atomic_percent": {"Ge": 38.0, "S": 62.0}, "how_its_cells_were_made": "A learned potential (a NEP) cooled 6 melts of about 100 atoms (starting temperature 1200 K) at 0.7 K/ps, under 0.3 GPa, and another, PET-MAD, annealed them. VASP, in r²SCAN+rVV10 without spin, then relaxed each glass's atoms and volume at 0 K. The melts were cooled under a load, which was chosen to bring six trial glasses near their measured densities. So fast a quench leaves more disorder than a real glass has, and the composition may really crystallise or unmix.", "cell": "Number 4 of 6. One cell's values scatter about the glass's.", "atoms_in_the_cell": {"Ge": 38, "S": 62}, "structure": {"method": "A learned potential's quench, last relaxed in r²SCAN+rVV10 by our DFT code.", "cubic_cell_side_angstrom": 13.589, "positions_angstrom": {"Ge": [[4.71, 7.02, 5.68], [12.64, 3.19, 5.7], [11.5, 10.11, 5.83], [9.34, 2.8, 1.09], [12.09, 8.45, 1.38], [0.74, 12.98, 11.45], [3.4, 11.26, 10.5], [6.16, 2.6, 2.01], [8.89, 5.27, 9.98], [6.53, 2.97, 10.68], [2.62, 6.06, 8.37], [7.19, 2.21, 7.35], [12.93, 7.69, 8.56], [4.33, 1.85, 4.74], [3.42, 5.43, 1.05], [11.68, 11.12, 11.19], [7.92, 3.64, 12.78], [0.19, 10.75, 3.45], [7.79, 10.3, 0.88], [6.32, 8.4, 3.11], [12.3, 8.75, 11.99], [6.58, 11.45, 9.17], [10.75, 3.31, 7.5], [3.1, 4.53, 10.84], [10.32, 0.33, 5.79], [7.42, 8.99, 6.34], [3.73, 13.31, 7.39], [0.21, 3.49, 13.14], [2.91, 8.28, 2.95], [6.85, 0.05, 5.91], [2.86, 2.99, 1.83], [0.44, 11.15, 8.5], [12.05, 4.67, 2.35], [5.66, 11.59, 13.14], [9.86, 6.55, 7.06], [11.59, 0.93, 12.68], [8.79, 12.59, 12.3], [0.43, 13.38, 5.61]], "S": [[10.61, 3.89, 9.71], [0.46, 1.6, 6.8], [5.8, 3.39, 4.1], [4.44, 1.44, 1.25], [6.69, 13.31, 12.18], [8.76, 5.63, 12.15], [4.18, 1.89, 7.01], [9.6, 1.27, 7.69], [1.3, 10.49, 10.71], [3.35, 8.67, 5.1], [12.01, 12.46, 6.45], [4.37, 2.85, 11.45], [12.17, 4.86, 13.57], [12.03, 7.0, 2.97], [3.57, 5.27, 6.49], [11.21, 1.82, 4.46], [4.75, 9.87, 9.55], [12.6, 12.68, 9.77], [10.55, 8.33, 13.32], [0.17, 9.74, 5.4], [9.16, 7.88, 5.43], [1.48, 7.93, 7.94], [5.54, 11.98, 7.05], [3.98, 6.43, 10.12], [5.33, 13.53, 4.2], [9.75, 0.87, 11.48], [12.02, 9.72, 8.38], [9.45, 11.81, 0.69], [9.18, 7.27, 9.05], [6.07, 6.39, 4.02], [8.7, 12.66, 4.95], [7.94, 1.31, 2.02], [8.21, 10.32, 7.87], [4.68, 8.47, 1.6], [6.85, 4.68, 9.27], [1.02, 2.0, 0.95], [2.02, 10.25, 2.32], [0.18, 13.02, 3.43], [1.61, 4.24, 9.17], [13.08, 2.09, 11.46], [12.11, 6.42, 6.95], [11.22, 1.52, 1.16], [1.8, 5.08, 12.63], [6.81, 1.16, 9.41], [9.48, 11.03, 10.83], [12.61, 6.98, 10.64], [9.67, 4.61, 2.27], [0.27, 8.71, 13.56], [5.97, 7.65, 7.38], [3.17, 13.34, 9.56], [6.45, 4.42, 0.75], [2.34, 12.24, 6.02], [2.34, 2.38, 3.98], [1.95, 6.31, 2.63], [6.8, 9.77, 12.52], [6.13, 11.58, 1.71], [8.27, 8.44, 1.98], [6.51, 10.05, 4.59], [11.81, 10.44, 2.45], [12.47, 12.38, 13.02], [9.18, 4.57, 6.4], [3.51, 11.71, 12.71]]}}, "density": {"method": "The volume that VASP's r²SCAN+rVV10 gave after the learned potential's quench.", "known_error": "It was about 4% under the measured density in 32 chalcogenide glasses and films.", "g_per_cm3": 3.14}, "thermal_conductivity": {"method": "Calculated by the harmonic theory of Allen and Feldman, in r²SCAN+rVV10 without spin, by our plane-wave PAW DFT code. That relaxed the cell's atoms again at its volume, to 0.003 eV/Å, and found its force constants by perturbation theory, at 300 eV and Γ. They were interpolated to 4×4×4 wavevectors, with the long-ranged forces of the Born charges. A mode's diffusivity sums its couplings to the others by the heat flux, and we gave that sum's delta function a Gaussian's standard deviation of 0.6 meV, which is four spacings of the lower half of the modes. The modes have Bose–Einstein statistics, and the structure is frozen at every temperature. Anharmonicity, the long free paths of sound waves, any electrons' heat and a film's interfaces are left out.", "known_error": "It usually reads low, and it failed its check on changes. For about 35 chalcogenide glasses and films at room temperature, it gave a median of about 0.75 of the measured value, and 0.6 to 1.15 for eight in ten. Most bulk selenides read about 0.7, as did Ge₂Sb₂Te₅, the best-measured film, while one laboratory's films and two Te-rich glasses mostly read high. It followed the changes among bulk Ge–Ga–Se glasses, but among like tellurides it did worse than assuming none. Other temperatures are unchecked, and many such glasses soften or crystallise below 600 K.", "at_300_k_w_per_m_k": 0.258, "along_x_y_and_z_at_300_k_w_per_m_k": [0.306, 0.216, 0.252], "by_temperature_w_per_m_k": {"100 K": 0.202, "150 K": 0.229, "200 K": 0.244, "250 K": 0.253, "300 K": 0.258, "400 K": 0.264, "500 K": 0.267, "600 K": 0.268}}, "dielectric_response": {"method": "Perturbation theory in r²SCAN+rVV10 by our DFT code, on one shifted k-point, with the ions' part from the harmonic modes at Γ. One soft mode can dominate that part in a cell.", "known_error": "These weren't checked against measurements, and defect levels in a quenched cell's gap can inflate them. In 99 chalcogenide cells the electronic constant was a median 6% above that of a method in VASP, and the static one 9%.", "electronic_dielectric_constant": 5.81, "static_dielectric_constant": 9.37, "mean_born_charges_e": {"Ge": 2.47, "S": -1.52}}, "run_times": ["r²SCAN+rVV10 relaxation, perturbation theory with a field and Allen–Feldman sums in our DFT code (100 atoms): 525 s on 16 vCPUs (AMD EPYC)."]}